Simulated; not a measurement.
{"formula": "Sr6Zn2Al", "space_group": "Immm", "property": "electric field gradients and quadrupole couplings", "method": {"name": "r²SCAN", "program": "dft", "known_error": "These runs use the DFT code's usual PAW data, as the ground state did."}, "notes": ["The gradients are for atoms at rest. Vzz is the tensor's principal value of largest size. A coupling is the size of eQVzz/h, for the isotope's tabulated quadrupole moment Q (Stone, IAEA, INDC(NDS)-0833, 2021). A site's number counts its element's sites in the structure's order.", "The gradients are those of the magnetic state, whose order, uneven filling of the orbitals or slight distortion can give a site a gradient or an asymmetry that the structure's symmetry forbids. Where it makes a site's atoms differ, the largest is given. An NQR line leaves out the hyperfine field of that order, which would split it.", "The remaining notes are on the crystal's structure and ground state.", "r²SCAN can give a metal moments that are too large, or that the real one lacks, and can choose the wrong order."], "caution": "Some of these results are doubtful; see the notes after them.", "values": {"sites": {"Sr1": {"Vzz_1e21_V_per_m2": 5.43, "asymmetry": 0.8, "isotope": "87Sr", "quadrupole_coupling_size_MHz": 40.0, "highest_NQR_line_MHz": 6.31}, "Sr2": {"Vzz_1e21_V_per_m2": 1.95, "asymmetry": 0.75, "isotope": "87Sr", "quadrupole_coupling_size_MHz": 14.4, "highest_NQR_line_MHz": 2.28}, "Sr3": {"Vzz_1e21_V_per_m2": -4.73, "asymmetry": 0.62, "isotope": "87Sr", "quadrupole_coupling_size_MHz": 34.9, "highest_NQR_line_MHz": 5.63}, "Zn1": {"Vzz_1e21_V_per_m2": -1.9, "asymmetry": 0.14, "isotope": "67Zn", "quadrupole_coupling_size_MHz": 5.59, "highest_NQR_line_MHz": 1.67}, "Zn2": {"Vzz_1e21_V_per_m2": 2.09, "asymmetry": 0.18, "isotope": "67Zn", "quadrupole_coupling_size_MHz": 6.17, "highest_NQR_line_MHz": 1.84}, "Al1": {"Vzz_1e21_V_per_m2": -1.22, "asymmetry": 0.19, "Vzz_axis": "along c", "isotope": "27Al", "quadrupole_coupling_size_MHz": 4.31, "highest_NQR_line_MHz": 1.29}, "Al2": {"Vzz_1e21_V_per_m2": 1.17, "asymmetry": 0.02, "Vzz_axis": "along b (towards a neighbouring Zn)", "isotope": "27Al", "quadrupole_coupling_size_MHz": 4.16, "highest_NQR_line_MHz": 1.25}}}, "structure": {"cell": {"a": 10.647, "b": 11.179, "c": 11.551}, "sites": [["Sr", "8l", 0, 0.318, 0.2494], ["Sr", "8m", 0.1886, 0, 0.164], ["Sr", "8n", 0.2754, 0.3248, 0], ["Zn", "4g", 0, 0.1771, 0], ["Zn", "4i", 0, 0, 0.3901], ["Al", "2b", 0, 0.5, 0.5], ["Al", "2d", 0.5, 0, 0.5]], "relaxed_in": "r²SCAN", "starting_structure": "a calculated one from the Alexandria database"}, "ground_state": {"method": "r²SCAN", "program": "dft", "energy_above_hull_meV_per_atom": null, "magnetic_order": "ferrimagnetic"}, "notes_on_the_results": {"notes": ["At Sr1, Sr2, Sr3, Zn1 and Zn2, a coarser mesh of k-points may change the gradient by up to a quarter, or by 0.04 × 10²¹ V/m² where it is small.", "Where the asymmetry is near 1, Vzz's sign and axis say little.", "The remaining notes are on the crystal's structure and ground state.", "We don't give the energy above the hull, which is in doubt."]}, "run_times": {"this_property": ["r²SCAN single point with electric field gradients (18 atoms, 288 k-points, spin-polarised): 2.7 min on 16 vCPUs (Intel Xeon).", "r²SCAN single point with electric field gradients on a coarser k-mesh as a check (18 atoms, 5×5×5 k-mesh, spin-polarised): 5.8 min on 4 vCPUs (Intel Xeon).", "Together these used 66 vCPU-minutes."]}}